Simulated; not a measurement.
{"formula": "WRu3", "space_group": "Imm2", "property": "electric field gradients and quadrupole couplings", "method": {"name": "r²SCAN", "program": "dft", "known_error": "In our tests on 74 crystals, 83 quadrupole couplings of various elements lay typically 10% from the measured ones, and within 25% four times in five, though small ones can be far off."}, "notes": ["The gradients are for atoms at rest. Vzz is the tensor's principal value of largest size. A coupling is the size of eQVzz/h, for the isotope's tabulated quadrupole moment Q (Stone, IAEA, INDC(NDS)-0833, 2021). A site's number counts its element's sites in the structure's order.", "Spin–orbit coupling is left out, which can move the gradients at and beside W. In our tests it moved some heavy elements' by next to nothing, and Bi's in Bi₂Se₃ by over half.", "We haven't compared a gradient at W with measurement, so the known error doesn't cover it."], "caution": "Some of these results are doubtful; see the notes after them.", "structure": {"cell": {"a": 2.745, "b": 8.67, "c": 4.731}, "sites": [["W", "2a", 0, 0, 0], ["Ru", "2b", 0, 0.5, 0.0052], ["Ru", "4d", 0, 0.2491, 0.6708]], "relaxed_in": "r²SCAN", "starting_structure": "a calculated one from the Alexandria database"}, "values": {"sites": {"W": {"Vzz_1e21_V_per_m2": 6.71, "asymmetry": 0.92}, "Ru1": {"Vzz_1e21_V_per_m2": -1.76, "asymmetry": 0.3, "Vzz_axis": "along c", "isotope": "101Ru", "quadrupole_coupling_size_MHz": 19.6, "highest_NQR_line_MHz": 5.78}, "Ru2": {"Vzz_1e21_V_per_m2": -2.51, "asymmetry": 0.41, "Vzz_axis": "at 15° to its shortest bond (to W)", "isotope": "101Ru", "quadrupole_coupling_size_MHz": 27.9, "highest_NQR_line_MHz": 8.11}}}, "ground_state": {"method": "r²SCAN", "program": "dft", "energy_above_hull_meV_per_atom": 40, "magnetic_order": "none"}, "notes_on_the_results": {"notes": ["By Löwdin's projections, Ru1's d orbitals hold 7.23 electrons, and dxy + dx²−y² − (dxz + dyz)/2 − dz² is −0.11, with z along the axis of Vzz; Ru2's d orbitals hold 7.22 electrons, and dxy + dx²−y² − (dxz + dyz)/2 − dz² is −0.06, with z along the axis of Vzz. These counts move charge from anions to cations, so they compare only between sites with like neighbours, and to about 0.03 electron. A positive imbalance makes Vzz more positive, but uneven p orbitals, which aren't counted, often outweigh it.", "At W, a coarser mesh of k-points may change the gradient by up to a quarter, or by 0.04 × 10²¹ V/m² where it is small.", "Where the asymmetry is near 1, Vzz's sign and axis say little.", "The remaining notes are on the crystal's structure and ground state.", "The crystal lies 40 meV per atom above another structure of this formula, one from the Materials Project in space group P6_3/mmc."]}, "run_times": {"this_property": ["r²SCAN single point with electric field gradients, 2 runs (4 atoms): 15 s (7,680 k-points) and 24 s (18,432 k-points) on 16 vCPUs (AMD EPYC).", "r²SCAN single point (4 atoms, 3,888 k-points): 36 s on 4 vCPUs (AMD EPYC).", "Together these used 13 vCPU-minutes."]}}